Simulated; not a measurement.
{"step": "Ti(cyclo[CCHCHCHCH])(CH3)2(Cp)* → Ti(CH3)2(Cp)* + cyclo[CCHCHCHCH]*", "abbreviations": {"Cp": "cyclopentadienyl, C5H5"}, "face": "Ti₅Si₃(0001)", "about": "Part of a network of reactions for the thermal atomic layer deposition of Ti5Si3 on itself. The slab was cut from the crystal at rev-vdW-DF2's lattice (a = 7.444, c = 5.105 Å), and is 7.7 Å thick, with its lowest 53% of atoms held and Si and Ti outermost. In rev-vdW-DF2 it had the lowest surface energy of 13 endings of 3 low-index faces that aren't polar, each in its smallest cell, at chemical potentials midway between those of the film's equilibria with its two neighbouring solids. It's a magnet in rev-vdW-DF2, with up to 0.3 μB on an atom, and the learned potentials that proposed its structures take no spin. In rev-vdW-DF2's tests of this slab with Cl, CO and an adatom, a finer k-mesh than the energies' moved an energy of adsorption by up to 0.005 eV (0.2%), and more held layers by 0.08 eV (3.8%), where the percentages are of those energies' mean size. The moments lie in the slab's held underside, and the calculated crystal has none. They vary by a few μB a cell with the method and the k-mesh, at little cost in energy. r²SCAN+rVV10 would make the clean slab a stronger magnet, and 10 meV an atom lower than without spin, but that state isn't used.", "method": "Plane-wave PAW DFT in our DFT code. rev-vdW-DF2 made the structures and vibrations, from starts that learned potentials proposed, and r²SCAN+rVV10, optB88-vdW and RPBE are single points on those structures. optB88-vdW is close kin to rev-vdW-DF2, so their agreement shows little, and RPBE has no dispersion, so it binds large fragments too weakly. A star marks what is adsorbed. Each fragment is alone in its cell on a clean face, where a film that grows is crowded and rough. Energies are electronic, with no zero-point energy unless they say so. The slab is Ti54Si36, with its lowest 48 atoms held, in a cell of 1.44 nm² by 27.5 Å, with a dipole correction. Its k-mesh is 2×2 shifted for structures and 2×2 shifted for energies, which are extrapolated from a Gaussian smearing of 0.2 eV. Each energy had a search for lower electronic states. rev-vdW-DF2's also tested for a magnet, and the other methods have spin only where it found one. Wavenumbers are with the slab held still, so by the reduced mass the stretch of a bond to one of its atoms is too low, by up to about half where that atom is much the lighter. Reactants and products are each at their lowest found, and apart, from runs that aren't among those timed here. Atoms count as bonded within 1.22 times the sum of their covalent radii plus 0.1 Å, and hollows of different stacking aren't told apart.", "search": "The learned potential PET-MAD began 32 scans, and refined the lowest, which it also tried at 24 other places. Another learned potential climbed from 32 copies of the lowest tops. DFT tried 3 of the lowest paths, and a lower one may exist. Moves between sites and conformers are taken to be faster than the step. One calculator jumped between all these structures, which is the likely cause of any warning on its trajectory's energy.", "known_errors": ["Against 15 barriers of small molecules on Ru, Rh, Ir and NiAl, derived from measurements (three are those of functionals that match molecular beams, one of them RPBE), the mean absolute error was 0.41 eV (46% of the mean size) in rev-vdW-DF2, 0.50 (55%) in r²SCAN+rVV10, 0.35 (39%) in optB88-vdW and 0.16 (18%) in RPBE. On average rev-vdW-DF2 put the 7 from the gas 0.56 eV (77%) too low, the 5 splittings on the surface 0.29 eV (31%) too low and the 3 recombinations 0.28 eV (22%) too high. In rev-vdW-DF2, 29 differences between them of over 0.2 eV (0.87 on average) were 58% off, and 86% had the right sign. So rev-vdW-DF2 missed our pass mark (0.2 eV and 25%, with differences under 50% off and 85% right in sign). RPBE met it. Trends between faces are barely tested. No measured case had a halogen, a precursor or a large ligand, or was on Mo or a silicide.", "In all 26 whole reactions that were checked against tabulated enthalpies (of metal halides, carbonyls and RuO₄), all four methods put the way from the gaseous precursor to the film too far uphill, by a mean 1.6 to 1.9 eV a molecule (47% to 57% of the mean size). Their spread doesn't show this error, and how it's shared among the steps is unknown.", "A random 162 steps were searched again on PET-MAD alone, about three times as hard and from another seed. In rev-vdW-DF2 its top was over 0.1 eV lower (about 14% of a typical barrier) in 24, and that much higher in 11. Only 10 of the lower ones were converged saddles that lead to the products, and those were at most 0.5 eV lower.", "As a test of the program alone, VASP made r²SCAN+rVV10 single points on the same structures for 1099 steps of smaller fragments without spin. Its barriers differed from our DFT code's by a mean 0.004 eV (0.6% of their mean size), and by at most 0.03."], "outcome": "The top is a saddle that was converged on DFT's forces, with a negative curvature along its mode. DFT relaxations from its two sides gave the structures before and after it. Those could stop at 0.05 eV/Å, so either may be a shelf and no true minimum.", "top_above_the_reactants_eV": {"r²SCAN+rVV10": 1.31, "optB88-vdW": 1.23, "RPBE": 1.15}, "reaction_energy_eV": {"rev-vdW-DF2": -1.84, "r²SCAN+rVV10": -1.9, "optB88-vdW": -1.62, "RPBE": -1.33, "range": "0.57 eV, 34% of their mean size (0.28 eV without RPBE)", "signs": "agree"}, "rates": {"about": "By transition-state theory, at kT/h over the highest in free energy of the top and the two sides, with no tunnelling, diffusion or count of equivalent paths. Where two fragments meet, a constant is per site, and is to be multiplied by both coverages. The adsorbate's atoms vibrate harmonically on a rigid slab, with imaginary modes and those under 50 cm⁻¹ raised to that, which understates the entropy of what is loosely bound.", "°C": [200, 300, 400], "forward": {"rev-vdW-DF2_zero_point_change_to_the_top_eV": -0.02, "rev-vdW-DF2_prefactor_over_the_top_at_300_°C_per_s": "1.2e+13", "log10_rate_constant_per_s": {"rev-vdW-DF2": [-0.4, 2.0, 3.7], "r²SCAN+rVV10": [-0.7, 1.7, 3.5], "optB88-vdW": [0.2, 2.5, 4.1], "RPBE": [1.1, 3.2, 4.7], "range": [1.8, 1.5, 1.2], "range_without_RPBE": [0.9, 0.8, 0.6]}}, "backward": {"rev-vdW-DF2_zero_point_change_to_the_top_eV": 0.15, "rev-vdW-DF2_prefactor_over_the_top_at_300_°C_per_s": "1.7e+13", "log10_rate_constant_per_s": {"rev-vdW-DF2": [-21.6, -15.5, -11.3], "r²SCAN+rVV10": [-22.5, -16.3, -11.9], "optB88-vdW": [-18.6, -13.0, -9.2], "RPBE": [-14.7, -9.9, -6.5], "range": [7.8, 6.4, 5.4], "range_without_RPBE": [3.9, 3.3, 2.7]}}}, "in_rev-vdW-DF2": {"apart": {"Ti(cyclo[CCHCHCHCH])(CH3)2(Cp)*": "Ti to 1 Si and 1 Ti; C to 1 Ti (×3); H to 1 Ti (×2); C to 1 Si and 1 Ti; C to 2 Ti (×2)", "Ti(CH3)2(Cp)*": "Ti to 3 Si and 4 Ti; C to 1 Ti (×4); H to 1 Ti; C to 3 Ti", "cyclo[CCHCHCHCH]*": "C to 3 Ti; C to 2 Ti (×2); C to 1 Ti (×2)"}, "along_the_path": {"before": {"eV_against_the_top_on_the_structures_mesh": -0.84, "parting_Ti1–C20_Å": 2.27, "bonded": "Ti to 1 Ti; C to 1 Ti (×3); C to 3 Ti"}, "top": {"eV_against_the_top_on_the_structures_mesh": 0.0, "parting_Ti1–C20_Å": 3.16, "bonded": "Ti to 1 Si and 1 Ti; C to 1 Ti (×3); H to 1 Ti (×3); C to 3 Ti"}, "after": {"eV_against_the_top_on_the_structures_mesh": -0.39, "parting_Ti1–C20_Å": 3.71, "bonded": "Ti to 1 Si and 2 Ti; C to 1 Ti (×3); H to 1 Ti (×3); C to 3 Ti; C to 1 Si and 1 Ti"}}, "at_the_top": {"bonds_to_the_slab_Å": {"Ti1–Si(s)": [2.67], "Ti1–Ti(s)": [3.14], "C2–Ti(s)": [2.38], "H4–Ti(s)": [2.07], "H15–Ti(s)": [2.08], "C20–Ti(s)": [2.18, 2.29, 2.52], "C21–Ti(s)": [2.17], "H22–Ti(s)": [2.06], "C27–Ti(s)": [2.37]}, "own_bonds_Å": {"Ti1–C2": 2.17, "Ti1–C6": 2.16, "Ti1–C10": 2.43, "Ti1–C12": 2.46, "C10–C12": 1.41, "Ti1–C14": 2.42, "C12–C14": 1.42, "Ti1–C16": 2.36, "C14–C16": 1.42, "Ti1–C18": 2.36, "C10–C18": 1.42, "C16–C18": 1.42, "C20–C21": 1.49, "C21–C23": 1.41, "C23–C25": 1.39, "C20–C27": 1.44, "C25–C27": 1.42}, "bader_charge_e": -0.98, "bader_charges_e": {"Ti1": 1.62, "C2": -0.56, "C6": -0.41, "C10": -0.08, "C12": -0.13, "C14": -0.2, "C16": -0.14, "C18": -0.14, "C20": -0.7, "C21": -0.29, "C23": -0.02, "C25": -0.03, "C27": -0.19}, "work_function_eV": {"clean": 4.54, "with_it": 3.9}, "d_band_centre_of_the_bonded_atoms_when_clean_eV": 0.95, "moment_of_the_cell_μB": {"clean": 1.9, "with_it": 1.99}, "largest_move_of_a_slab_atom_Å": 0.37, "wavenumbers_cm-1": "50i 52 62 90 100 106 115 158 160 171 196 209 237 255 263 278 294 302 327 355 386 398 455 516 552 555 571 583 590 619 638 653 682 765 774 783 797 804 817 826 841 876 901 918 923 981 1034 1040 1048 1059 1068 1095 1120 1140 1154 1220 1234 1271 1295 1313 1352 1368 1375 1387 1395 1418 1420 1422 1436 2608 2774 2800 2843 2921 3005 3006 3040 3067 3114 3117 3130 3131 3135 3168", "structure_Å": "Ti1 0.00 0.00 2.60; C2 -0.29 2.14 2.43; H3 0.61 2.73 2.68; H4 -0.97 2.88 1.91; H5 -0.86 1.95 3.37; C6 -1.46 -0.37 4.15; H7 -1.67 -1.45 4.23; H8 -1.14 -0.01 5.13; H9 -2.38 0.15 3.89; C10 1.19 -0.80 4.55; H11 0.67 -1.07 5.47; C12 1.52 -1.69 3.51; H13 1.29 -2.76 3.47; C14 2.22 -0.96 2.52; H15 2.94 -1.39 1.79; C16 2.30 0.39 2.94; H17 2.76 1.20 2.38; C18 1.66 0.49 4.20; H19 1.53 1.40 4.78; C20 -2.83 0.68 1.37; C21 -3.35 -0.64 1.83; H22 -2.83 -1.63 1.72; C23 -4.36 -0.48 2.79; H24 -4.89 -1.29 3.29; C25 -4.56 0.89 2.96; H26 -5.32 1.36 3.59; C27 -3.65 1.59 2.13; H28 -3.55 2.68 2.12; Ti(s) -0.90 1.76 0.16; Si(s) 0.06 -0.57 -0.01; Ti(s) 2.35 -1.86 -0.14; Ti(s) -2.50 -0.84 -0.15; Ti(s) -4.05 1.82 -0.19"}}, "doubts": ["Some of these results are doubtful; see the notes after them."], "notes_on_the_results": {"doubts": ["Ti(cyclo[CCHCHCHCH])(CH3)2(Cp)* has no spin in r²SCAN+rVV10, which would make the slab a stronger magnet. Its energy includes rev-vdW-DF2's change with spin less the clean slab's, of -0.02 eV.", "Ti(cyclo[CCHCHCHCH])(CH3)2(Cp)* had the program's warning on its electronic state: unconfirmed state.", "Ti(cyclo[CCHCHCHCH])(CH3)2(Cp)* has a ring that lies on the slab, and holds its Ti by only one carbon, so it's well on the way to splitting.", "Ti(CH3)2(Cp)* has no spin in r²SCAN+rVV10, which would make the slab a stronger magnet. Its energy includes rev-vdW-DF2's change with spin less the clean slab's, of -0.02 eV.", "Ti(CH3)2(Cp)* had the program's warning on its electronic state: unconfirmed state.", "cyclo[CCHCHCHCH]* has no spin in r²SCAN+rVV10, which would make the slab a stronger magnet. Its energy includes rev-vdW-DF2's change with spin less the clean slab's, of -0.02 eV.", "cyclo[CCHCHCHCH]* had the program's warning on its electronic state: unconfirmed state.", "The top has no spin in r²SCAN+rVV10, which would make the slab a stronger magnet. Its energy includes rev-vdW-DF2's change with spin less the clean slab's, of -0.01 eV.", "The top had the program's warning on its electronic state: unconfirmed state."]}, "run_times": ["a search for a fragment's poses with the learned potential PET-MAD (118 atoms): 2,096 s on 16 vCPUs (AMD EPYC).", "a search for a step's saddles with the learned potential PET-MAD (118 atoms): 2,031 s on 16 vCPUs (AMD EPYC).", "rev-vdW-DF2 search for a saddle and its ends in our DFT code, with the learned potential PET-MAD choosing the steps, 2 runs (118 atoms): 1,062 to 17,740 s each on 16 vCPUs (AMD EPYC, Intel Xeon).", "rev-vdW-DF2 relaxation of a slab in our DFT code (90 atoms): 550 s on 16 vCPUs (Intel Xeon).", "rev-vdW-DF2 single point on a slab in our DFT code, with a search for lower electronic states, 5 runs (90 to 118 atoms): 37 to 2,181 s each on 16 vCPUs (AMD EPYC, Intel Xeon).", "r²SCAN+rVV10 single point on a slab in our DFT code, with a search for lower electronic states, 2 runs (90 to 118 atoms): 142 to 217 s each on 16 vCPUs (AMD EPYC).", "optB88-vdW single point on a slab in our DFT code, with a search for lower electronic states, 2 runs (90 to 118 atoms): 834 to 2,155 s each on 16 vCPUs (AMD EPYC, Intel Xeon).", "RPBE single point on a slab in our DFT code, with a search for lower electronic states, 2 runs (90 to 118 atoms): 937 to 2,510 s each on 16 vCPUs (AMD EPYC, Intel Xeon).", "searches for saddles and their ends with a learned potential, and not DFT (118 atoms): 52 s on one shared H100.", "rev-vdW-DF2 force constants of an adsorbate by finite differences in our DFT code, 5 runs (118 atoms): 2,109 to 3,766 s each on 16 vCPUs (AMD EPYC, Intel Xeon)."]}